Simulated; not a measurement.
{"formula": "Ti2O(PO4)2·H2O", "space_group": "P2_1", "property": "electric field gradients and quadrupole couplings", "method": {"name": "r²SCAN", "program": "dft", "known_error": "In our tests on 74 crystals, 83 quadrupole couplings of various elements lay typically 10% from the measured ones, and within 25% four times in five, though small ones can be far off."}, "notes": ["The gradients are for atoms at rest. Vzz is the tensor's principal value of largest size. A coupling is the size of eQVzz/h, for the isotope's tabulated quadrupole moment Q (Stone, IAEA, INDC(NDS)-0833, 2021). A site's number counts its element's sites in the structure's order.", "Our tests had no ²H. Where water or a CH₃, NH₃ or NH₄ group turns, a measured coupling is an average, and can be far smaller.", "The remaining notes are on the crystal's structure and ground state.", "In a wide-gap oxide of Ti, V, Nb, Ta, Mo or W, the gap in r²SCAN is typically 0 to 15% below the measured edge of absorption, by our tests."], "caution": "Some of these results are doubtful; see the notes after them.", "values": {"sites": {"Ti1": {"Vzz_1e21_V_per_m2": 4.27, "asymmetry": 0.28, "Vzz_axis": "at 19° to its shortest bond (to O)", "isotope": "49Ti", "quadrupole_coupling_size_MHz": 25.5, "highest_NQR_line_MHz": 5.42}, "Ti2": {"Vzz_1e21_V_per_m2": 4.26, "asymmetry": 0.46, "Vzz_axis": "at 20° to its shortest bond (to O)", "isotope": "49Ti", "quadrupole_coupling_size_MHz": 25.4, "highest_NQR_line_MHz": 5.33}, "H1": {"Vzz_1e21_V_per_m2": 3.69, "asymmetry": 0.06, "isotope": "2H", "quadrupole_coupling_size_MHz": 0.255, "highest_NQR_line_MHz": 0.195}, "H2": {"Vzz_1e21_V_per_m2": 3.44, "asymmetry": 0.08, "isotope": "2H", "quadrupole_coupling_size_MHz": 0.238, "highest_NQR_line_MHz": 0.183}, "P1": {"Vzz_1e21_V_per_m2": 0.95, "asymmetry": 0.99}, "P2": {"Vzz_1e21_V_per_m2": 0.58, "asymmetry": 0.75}, "O1": {"Vzz_1e21_V_per_m2": 1.73, "asymmetry": 0.54, "isotope": "17O", "quadrupole_coupling_size_MHz": 1.07, "highest_NQR_line_MHz": 0.305}, "O2": {"Vzz_1e21_V_per_m2": 9.44, "asymmetry": 0.11, "isotope": "17O", "quadrupole_coupling_size_MHz": 5.85, "highest_NQR_line_MHz": 1.75}, "O3": {"Vzz_1e21_V_per_m2": 9.38, "asymmetry": 0.1, "isotope": "17O", "quadrupole_coupling_size_MHz": 5.81, "highest_NQR_line_MHz": 1.74}, "O4": {"Vzz_1e21_V_per_m2": 9.47, "asymmetry": 0.1, "isotope": "17O", "quadrupole_coupling_size_MHz": 5.86, "highest_NQR_line_MHz": 1.75}, "O5": {"Vzz_1e21_V_per_m2": 9.47, "asymmetry": 0.08, "isotope": "17O", "quadrupole_coupling_size_MHz": 5.87, "highest_NQR_line_MHz": 1.76}, "O6": {"Vzz_1e21_V_per_m2": 9.24, "asymmetry": 0.12, "isotope": "17O", "quadrupole_coupling_size_MHz": 5.72, "highest_NQR_line_MHz": 1.71}, "O7": {"Vzz_1e21_V_per_m2": 9.22, "asymmetry": 0.12, "isotope": "17O", "quadrupole_coupling_size_MHz": 5.7, "highest_NQR_line_MHz": 1.71}, "O8": {"Vzz_1e21_V_per_m2": 9.41, "asymmetry": 0.17, "isotope": "17O", "quadrupole_coupling_size_MHz": 5.83, "highest_NQR_line_MHz": 1.74}, "O9": {"Vzz_1e21_V_per_m2": 9.31, "asymmetry": 0.24, "isotope": "17O", "quadrupole_coupling_size_MHz": 5.76, "highest_NQR_line_MHz": 1.71}, "O10": {"Vzz_1e21_V_per_m2": -11.0, "asymmetry": 0.93, "isotope": "17O", "quadrupole_coupling_size_MHz": 6.8, "highest_NQR_line_MHz": 1.82}}}, "structure": {"cell": {"a": 7.39, "b": 7.045, "c": 7.425, "beta": 117.2}, "sites": [["Ti", "2a", 0.219, 0, 0.4739], ["Ti", "2a", 0.2192, 0.4976, 0.9712], ["H", "2a", 0.4317, 0.7128, 0.314], ["H", "2a", 0.4472, 0.2354, 0.8035], ["P", "2a", 0.0012, 0.8892, 0.7511], ["P", "2a", 0.5, 0.132, 0.2507], ["O", "2a", 0.0002, 0.4223, 0.7483], ["O", "2a", 0.0968, 0.5148, 0.1496], ["O", "2a", 0.0995, 0.0171, 0.6539], ["O", "2a", 0.164, 0.265, 0.4114], ["O", "2a", 0.1666, 0.7632, 0.9111], ["O", "2a", 0.3383, 0.2572, 0.0875], ["O", "2a", 0.3369, 0.7571, 0.587], ["O", "2a", 0.406, 0.0041, 0.3528], ["O", "2a", 0.4074, 0.4998, 0.8498], ["O", "2a", 0.4979, 0.6363, 0.2511]], "relaxed_in": "r²SCAN", "starting_structure": "a calculated one from the Materials Project"}, "ground_state": {"method": "r²SCAN", "program": "dft", "energy_above_hull_meV_per_atom": 0, "magnetic_order": "none"}, "notes_on_the_results": {"notes": ["Where the asymmetry is near 1, Vzz's sign and axis say little."]}, "run_times": {"this_property": ["r²SCAN single point with electric field gradients (32 atoms, 120 k-points): 29 s on 16 vCPUs (Intel Xeon)."]}}